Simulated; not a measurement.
{"material": "AlN with Sc on 27.1% of the cation sites, as a (0001) film at 0% biaxial strain", "wanted": "its permittivity, stiffness and piezoelectric constants", "series": ["AlN with n Sc on cation sites, in a cell of 48 formula units, as a film at 0% strain: the number n changes", "AlN with 13 Sc on cation sites, in a cell of 48 formula units, as a film: the strain changes"], "method": "Plane-wave PAW DFT in our DFT code, at 0 K, in a neutral periodic cell of 48 formula units, Al35Sc13N48, with a smooth cutoff centred at 570 eV (510 in HSE06). Structures were searched with the learned potential PET-MAD, and relaxed on the forces of r²SCAN+rVV10. The cations are in one fixed quasi-random arrangement. The film is a bulk cell with no surfaces, whose plane is held at this strain from the same composition's stress-free wurtzite phase (positive is tensile). Its height is free. Values in r²SCAN, PBEsol and LDA are each relaxed again in that functional, on its own lattice. Gaps are between the last filled and the first empty level on four k-points that include Γ, after a search for lower electronic states, and HSE06's are on the r²SCAN+rVV10 structures. Optical permittivities and Born charges are by perturbation theory, on k-points that our DFT code refines. The ions' harmonic response, the stiffness and the Berry phases are by finite differences on the k-point (¼, ¼, ¼).", "definitions": "Permittivities are relative and at fixed strain, stiffnesses are at fixed field, and piezoelectric constants are the proper ones. All are those of one domain, with no part from moving walls, hopping defects or a change of phase. Axis 3 is c, from a cation to the anion that it bonds along c, and the tensors are averaged about it. d33f = e33/C33 and e31f = e31 − e33·C13/C33 are a clamped film's, kt² = e33²/(e33² + ε₀·ε33·C33), and the sound speed is the longitudinal one at open circuit. Stiffnesses are the slopes of the stress in the strained state, and C13 is that of σ3. The effective polar frequency is that at which one vibration with all the Born charges' strength would give the ions' part of the permittivity. The shifts are means along axis 3, for a field or a strain along it, and linearity is tested only there. Coordinations are Hoppe's effective ones.", "known_errors": ["Mean errors of r²SCAN+rVV10 against measurements at room temperature, with marks that were set beforehand: undoped wurtzites' stiffness, 5% on 15 values (mark 10%); undoped wurtzites' piezoelectric constants, 17% on 6 values (mark 20%); undoped wurtzites' static permittivity, 8% on 5 values (mark 15%); AlScN's stiffness, 5% on 14 values (mark 10%) and 8% on 6 changes with doping (mark 50%); AlScN's piezoelectric constants e, 10% on 11 values (mark 20%) and 22% on 2 changes with doping (mark 50%); AlScN's piezoelectric constants d, 13% on 7 values (mark 30%); d33 in wurtzite alloys other than AlScN, 57% on 4 values (mark 30%), which misses; their gain in d33, 37% on 6 changes with doping (mark 50%); AlN alloys' coupling, 36% on 7 values (mark 30%) and 65% on 2 changes with doping (mark 50%), which misses; AlN alloys' sound speed, 6% on 5 values (mark 7%) and 20% on 3 changes with doping (mark 50%); AlN alloys' static permittivity, 19% on 8 values (mark 20%); wurtzites' optical permittivity, 12% on 11 values (mark 10%) and 37% on 5 changes with doping (mark 50%), which misses.", "For AlN and its alloys alone, the sizes were off by these amounts: static permittivity −35 to +15% (9 values); constants e −13 to +24% (14 values); constants d −22 to +28% (9 values); coupling −4 to +94% (7 values); stiffness −16 to +14% (19 values); optical permittivity −6 to −3% (3 values).", "Most alloys' measured values are films' or resonators', and laboratories differ by up to about half, so that error may not all be the method's. Strained films, GaN's piezoelectric constants and hosts other than AlN, GaN and ZnO weren't checked against measurements.", "Against denser k-meshes, in three alloys, the semilocal permittivities, stiffnesses and e33 moved by 0.2% at most, and the shears' e by under 2%.", "In 8 polar cells VASP, along our DFT code's patterns of shifts, differed on average by 12.6% in the ions' part of ε33, 1.2% in e33 and 0.3% in C33.", "In 12 nitride alloys, the standard deviation between two or three quasi-random arrangements was 0 to 8% in e33, 1 to 12% in d33f and 0 to 5% in ε33."], "phases": {"wurtzite": {"static_permittivity_33": {"r²SCAN+rVV10": 12.06, "r²SCAN": 12.07, "PBEsol": 12.91, "LDA": 12.7}, "static_permittivity_11": {"r²SCAN+rVV10": 9.13, "r²SCAN": 9.17, "PBEsol": 9.68, "LDA": 9.49}, "optical_permittivity_33": {"r²SCAN+rVV10": 5.05, "r²SCAN": 5.03, "PBEsol": 5.53, "LDA": 5.46}, "optical_permittivity_11": {"r²SCAN+rVV10": 4.83, "r²SCAN": 4.82, "PBEsol": 5.25, "LDA": 5.2}, "e33_C_per_m2": {"r²SCAN+rVV10": 2.24, "r²SCAN": 2.16, "PBEsol": 2.37, "LDA": 2.5}, "e31_C_per_m2": {"r²SCAN+rVV10": -0.72, "r²SCAN": -0.69, "PBEsol": -0.75, "LDA": -0.79}, "e15_C_per_m2": {"r²SCAN+rVV10": -0.26, "r²SCAN": -0.25, "PBEsol": -0.27, "LDA": -0.29}, "d33f_pm_per_V": {"r²SCAN+rVV10": 9.29, "r²SCAN": 8.86, "PBEsol": 10.88, "LDA": 11.24}, "e31f_C_per_m2": {"r²SCAN+rVV10": -1.94, "r²SCAN": -1.83, "PBEsol": -2.16, "LDA": -2.34}, "thickness_coupling_kt2_percent": {"r²SCAN+rVV10": 16.3, "r²SCAN": 15.2, "PBEsol": 18.4, "LDA": 20.0}, "C33_GPa": {"r²SCAN+rVV10": 242, "r²SCAN": 244, "PBEsol": 218, "LDA": 222}, "C11_GPa": {"r²SCAN+rVV10": 327, "r²SCAN": 326, "PBEsol": 308, "LDA": 323}, "C12_GPa": {"r²SCAN+rVV10": 148, "r²SCAN": 145, "PBEsol": 145, "LDA": 155}, "C13_GPa": {"r²SCAN+rVV10": 131, "r²SCAN": 129, "PBEsol": 130, "LDA": 138}, "C44_GPa": {"r²SCAN+rVV10": 104, "r²SCAN": 104, "PBEsol": 97, "LDA": 102}, "sound_speed_along_c_km_per_s": {"r²SCAN+rVV10": 9.26, "r²SCAN": 9.27, "PBEsol": 8.9, "LDA": 8.98}, "gap_eV": {"r²SCAN+rVV10": 3.92, "r²SCAN": 3.95, "PBEsol": 3.42, "LDA": 3.38, "HSE06": 4.79}, "lattice_constants_A": {"r²SCAN+rVV10": [3.229, 5.007], "r²SCAN": [3.231, 5.02], "PBEsol": [3.235, 4.997], "LDA": [3.211, 4.947]}, "what_explains_them_in_r²SCAN+rVV10": {"c_over_a": 1.551, "mean_u": 0.3911, "least_and_most_buckling_of_a_column_A": [0.34, 0.63], "volume_per_cation_site_A3": 22.6, "density_g_per_cm3": 3.369, "by_element": {"Al": {"coordination": 4.0, "bond_A": 1.903, "bader_charge_e": 2.49, "born_charge_11_33_e": [2.61, 2.74], "shift_against_N_pm_per_MV_per_cm": 0.25, "shift_against_N_pm_per_percent_of_strain": 0.99}, "Sc": {"coordination": 4.0, "bond_A": 2.071, "bader_charge_e": 1.88, "born_charge_11_33_e": [2.99, 3.22], "shift_against_N_pm_per_MV_per_cm": 0.42, "shift_against_N_pm_per_percent_of_strain": 2.25}, "N": {"coordination": 3.8, "bond_A": 1.933, "bader_charge_e": -2.33, "born_charge_11_33_e": [-2.71, -2.87]}}, "mean_stress_in_the_plane_GPa": 0.0, "effective_polar_frequency_11_33_per_cm": [624, 516], "ions'_part_of_the_permittivity_33": {"linear": 7.01, "between fields of ±1 MV/cm": 7.0}, "with_the_ions_clamped": {"e33_C_per_m2": -0.51, "C33_GPa": 382}, "ions'_part_of_e33_C_per_m2": {"linear": 2.75, "between strains of ±0.5%": 2.75}}}}, "changes": {"from": "AlN with Sc on 27.1% of the cation sites, stress-free", "the wurtzite phase's static permittivity along c": {"r²SCAN+rVV10": 0.0, "r²SCAN": 0.0, "PBEsol": 0.0, "LDA": 0.01, "methods_agree_on_the_sign": "too close to tell"}, "the wurtzite phase's e33, in C/m²": {"r²SCAN+rVV10": 0.0, "r²SCAN": 0.0, "PBEsol": 0.0, "LDA": 0.0, "methods_agree_on_the_sign": "too close to tell"}, "the wurtzite phase's d33 with its plane clamped, in pm/V": {"r²SCAN+rVV10": 0.0, "r²SCAN": 0.01, "PBEsol": 0.01, "LDA": 0.02, "methods_agree_on_the_sign": "too close to tell"}, "the wurtzite phase's thickness coupling kt², in %": {"r²SCAN+rVV10": 0.0, "r²SCAN": 0.0, "PBEsol": 0.0, "LDA": 0.1, "methods_agree_on_the_sign": "too close to tell"}, "the wurtzite phase's C33, in GPa": {"r²SCAN+rVV10": 0, "r²SCAN": 0, "PBEsol": 0, "LDA": -1, "methods_agree_on_the_sign": "too close to tell"}}, "r²SCAN+rVV10_structure_of_the_wurtzite_phase": {"cell_A": [[9.686, 0.0, 0.0], [0.0, 11.184, 0.0], [0.0, 0.0, 10.014]], "fractional_positions": {"Al": "0.0001 0.0091 0.0008; 0.1621 0.2515 0.0026; 0.9987 0.1638 0.2517; 0.1617 0.4123 0.2491; 0.9944 0.0026 0.5026; 0.1535 0.2535 0.5009; 0.9951 0.1697 0.7519; 0.1576 0.4155 0.7532; 0.0030 0.4967 0.9995; 0.0022 0.6697 0.2573; 0.1563 0.9196 0.2572; 0.9947 0.4976 0.5039; 0.1569 0.7534 0.5050; 0.9948 0.6627 0.7452; 0.1583 0.9198 0.7475; 0.3294 0.1724 0.2619; 0.5034 0.4089 0.2580; 0.5090 0.2481 0.4987; 0.3324 0.4947 0.0074; 0.5009 0.7467 0.9977; 0.5074 0.9206 0.2575; 0.5096 0.7515 0.5056; 0.5049 0.9131 0.7464; 0.8367 0.2492 0.9997; 0.6703 0.1614 0.2583; 0.6738 0.9985 0.5045; 0.8344 0.2498 0.5038; 0.6752 0.1657 0.7466; 0.8378 0.4164 0.7539; 0.6636 0.4988 0.9981; 0.8379 0.9196 0.2567; 0.6768 0.5004 0.5058; 0.8346 0.7510 0.5050; 0.6733 0.6681 0.7508; 0.8395 0.9198 0.7467", "Sc": "0.1594 0.7507 0.9930; 0.3307 0.9989 0.0047; 0.5015 0.2525 0.0029; 0.3327 0.9949 0.4842; 0.3276 0.1650 0.7354; 0.5042 0.4173 0.7401; 0.3318 0.6714 0.2438; 0.3274 0.4962 0.4860; 0.3322 0.6684 0.7427; 0.6714 0.0002 0.9935; 0.8361 0.4134 0.2426; 0.8368 0.7502 0.9921; 0.6680 0.6689 0.2474", "N": "0.9994 0.0032 0.1929; 0.1626 0.2477 0.1949; 0.9957 0.1649 0.4420; 0.1449 0.4108 0.4361; 0.9988 0.0072 0.6909; 0.1466 0.2573 0.6890; 0.0001 0.1717 0.9431; 0.1664 0.4146 0.9462; 0.0136 0.5099 0.1882; 0.1544 0.7604 0.2000; 0.9976 0.6632 0.4492; 0.1455 0.9123 0.4443; 0.9981 0.4990 0.6938; 0.1486 0.7568 0.6965; 0.9981 0.6495 0.9308; 0.1535 0.9269 0.9360; 0.3315 0.0027 0.2250; 0.5017 0.2434 0.2134; 0.3291 0.1835 0.4547; 0.5183 0.4126 0.4504; 0.3328 0.9826 0.6946; 0.5147 0.2405 0.6876; 0.3217 0.1727 0.9441; 0.4975 0.4262 0.9462; 0.3342 0.4831 0.2054; 0.5011 0.7669 0.1855; 0.3329 0.6835 0.4586; 0.5202 0.9105 0.4449; 0.3168 0.4920 0.6903; 0.5171 0.7520 0.6924; 0.3399 0.6580 0.9596; 0.4996 0.9044 0.9341; 0.6705 0.9998 0.2036; 0.8330 0.2349 0.1896; 0.6727 0.1629 0.4480; 0.8338 0.4143 0.4506; 0.6714 0.9995 0.6970; 0.8345 0.2521 0.6939; 0.6788 0.1747 0.9339; 0.8345 0.4153 0.9502; 0.6539 0.4926 0.1868; 0.8471 0.7579 0.2004; 0.6712 0.6646 0.4543; 0.8352 0.9160 0.4484; 0.6852 0.5074 0.6948; 0.8352 0.7535 0.6982; 0.6582 0.6601 0.9431; 0.8499 0.9248 0.9337"}}, "run_times": ["one phase's search with PET-MAD, and its r²SCAN+rVV10 relaxations in our DFT code (96 atoms): 152 s on 4 vCPUs (AMD EPYC).", "one phase's search with PET-MAD, and its r²SCAN+rVV10 relaxations in our DFT code (96 atoms): 166 s on 8 vCPUs (AMD EPYC).", "one phase's r²SCAN+rVV10 relaxations in our DFT code as a clamped film, with starts and steps from PET-MAD (96 atoms): 197 s on 4 vCPUs (AMD EPYC).", "r²SCAN+rVV10 relaxations and responses to fields and strains, for 1 phase, in our DFT code (96 atoms): 793 s on 8 vCPUs (AMD EPYC).", "the phases relaxed again in r²SCAN, in our DFT code, with steps from PET-MAD (96 atoms): 111 s on 4 vCPUs (Intel Xeon).", "r²SCAN relaxations and responses to fields and strains, for 1 phase, in our DFT code (96 atoms): 682 s on 8 vCPUs (AMD EPYC).", "the phases relaxed again in PBEsol, in our DFT code, with steps from PET-MAD (96 atoms): 61 s on 4 vCPUs (AMD EPYC).", "PBEsol relaxations and responses to fields and strains, for 1 phase, in our DFT code (96 atoms): 338 s on 8 vCPUs (AMD EPYC).", "the phases relaxed again in LDA, in our DFT code, with steps from PET-MAD (96 atoms): 65 s on 4 vCPUs (AMD EPYC).", "LDA relaxations and responses to fields and strains, for 1 phase, in our DFT code (96 atoms): 386 s on 8 vCPUs (AMD EPYC).", "HSE06 single points in our DFT code, with a search for lower electronic states (96 atoms): 12 s on one H200."]}